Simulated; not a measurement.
{"formula": "AgB4O6F", "space_group": "C2", "property": "lattice thermal conductivity", "of": {"temperature_K": 600}, "method": {"name": "the phonons' Boltzmann equation with three-phonon, four-phonon and isotope scattering, and wave-like tunnelling between branches, on forces from r²SCAN+rVV10", "program": "The DFT code, phono3py 4.13 and FourPhonon 1.3, with our own scripts for the force constants", "known_error": "In our tests near 300 K, some in PBEsol, crystals that were too anharmonic for this method or had imaginary modes came out at 0.3 to 4 times the measured value."}, "notes": ["The crystal is taken as perfectly ordered, and any mixing of its elements on one kind of site, as in a solid solution, would usually lower the conductivity, and greatly if their masses differ widely.", "Wavevectors q are in the reciprocal axes of the conventional cell.", "The remaining notes are on the crystal's structure and ground state.", "r²SCAN+rVV10 puts Cu's and Ag's filled d levels too high, so such a compound's gap is typically 0.8 to 1.5 eV too narrow, and can close."], "caution": "Some of these results are doubtful; see the notes after them.", "values": {"conductivity_W_per_m_K": null}, "structure": {"cell": {"a": 11.345, "b": 6.531, "c": 7.584, "beta": 108.42}, "sites": [["Ag", "4c", 0.1436, 0, 0.2242], ["B", "4c", 0.0629, 0.3139, 0.8297], ["B", "4c", 0.0999, 0.6663, 0.7857], ["B", "4c", 0.1171, 0.5424, 0.2965], ["B", "4c", 0.1958, 0.0162, 0.8097], ["O", "4c", 0.0231, 0.7056, 0.2695], ["O", "4c", 0.0603, 0.3497, 0.209], ["O", "4c", 0.1015, 0.1134, 0.8569], ["O", "4c", 0.1451, 0.4699, 0.8368], ["O", "4c", 0.1903, 0.8073, 0.7954], ["O", "4c", 0.2113, 0.6216, 0.2229], ["F", "4c", 0.1694, 0.5046, 0.4889]], "relaxed_in": "r²SCAN+rVV10", "starting_structure": "a guess, made by putting other elements into another crystal's structure, and relaxing or resizing it with learned potentials"}, "ground_state": {"method": "r²SCAN+rVV10", "program": "dft", "energy_above_hull_meV_per_atom": 15, "magnetic_order": "none"}, "notes_on_the_results": {"notes": ["The conductivity isn't settled, since the calculation gives its phonons a mean width of 18.5% of their frequencies, counting none as over 100%, which is too wide for the method, whose limit is 8%. That width may be the method's error, since the crystal has stiff bonds, with phonons up to 1542 cm⁻¹, and where such bonds swing, as in a molecular ion, this method can overstate four-phonon scattering. Without four-phonon scattering, whose calculated rates are unsure once they are so high, the mean width would be 6.4%. The fitted force constants give no imaginary phonon.", "The solution itself came to 1.40 W/(m K), as a mean over directions. That and the figures below may be far off, and count as no values. In our tests, crystals that were too anharmonic mostly came out at 0.4 to 0.9 times their measured conductivities, but CuI at 4 times. The force constants were fitted to the forces in 142 randomly displaced supercells, with Born charges found by perturbation theory with r²SCAN.", "By direction, the solution came to 1.74 W/(m K) along a, 2.00 along b and 0.54 along c, and its principal values are 0.44, 1.74 and 2.00. The lowest lies 3° from the normal to a and b.", "The heat capacity is 2.96 MJ/(m³ K). In displacements as large as classical thermal motion's, the cubic forces are 17% of the harmonic ones. The strongest bonds set that figure, which says little of a loosely held atom. Over all the modes, most of which carry little heat, the phonons' widths are on average 18.5% of their frequencies, and would be 6.4% without four-phonon scattering. Four-phonon collisions make 40% of the scattering of those that carry the heat.", "Half of the heat is carried by phonons below 535 cm⁻¹, and nine tenths below 840, in a spectrum that reaches 1542 and whose widest gap runs from 1133 to 1251. Half is carried by free paths of over 0.79 nm, in modes that hold 5.6% of the heat capacity. Half is carried by phonons that are faster than 2.4 km/s, and half by those that live longer than 0.31 ps. These medians follow whichever modes still carry the heat, so more scattering can raise them. Those figures are of the mean over directions. In the worst one, half of the heat is carried by modes that hold 0.29% of the heat capacity, and the carriers' velocities have a median component that way of 1.2 km/s, and their lifetimes a median of 0.66 ps. In the best, those are 3.5%, 2.2 km/s and 0.30 ps.", "By frequency, in steps of 200 cm⁻¹ from zero, the shares of the heat are 24, 17, 20, 18, 15 and 2%, with 3% above 1200. By branch, counted from the lowest at each wavevector, the first 6 carry 8, 5, 2, 1, 2 and 1%, and the other 66 together 82%.", "These are the 8 modes with the largest shares of the heat on this mesh of 210 wavevectors, each with its number of equivalent wavevectors, its frequency, speed and lifetime, and their joint share: branch 1 at q = (0, 0, 1/5), ×2, 11 cm⁻¹, 2.4 km/s, 7.3 ps, 2.6%; branch 2 at q = (0, 1/7, 0), ×2, 28 cm⁻¹, 3.6 km/s, 3.0 ps, 1.8%; branch 1 at q = (0, 1/7, 0), ×2, 10 cm⁻¹, 1.5 km/s, 12 ps, 1.2%; branch 2 at q = (1/3, 0, 0), ×2, 38 cm⁻¹, 2.8 km/s, 1.6 ps, 0.8%; branch 1 at q = (0, 1/7, 1/5), ×4, 28 cm⁻¹, 2.4 km/s, 1.2 ps, 0.7%; branch 2 at q = (0, 0, 1/5), ×2, 13 cm⁻¹, 1.4 km/s, 5.5 ps, 0.6%; branch 2 at q = (0, 1/7, 1/5), ×4, 32 cm⁻¹, 2.3 km/s, 1.2 ps, 0.6%; branch 50 at q = (0, 2/7, 2/5), ×4, 840 cm⁻¹, 5.6 km/s, 0.35 ps, 0.6%. The modes nearest Γ also stand for the longer waves that the mesh misses, so their shares, and those of the lowest frequencies, depend on the mesh. The four-phonon rates are sampled at random, so the lifetime and share of a mode that is scattered mostly that way can be far off.", "It would be 29% higher without four-phonon scattering, 1% higher with one isotope of each element, and the same by relaxation times, which treat every collision as resisting the flow. Tunnelling between modes gives 68% of it, or 0.95 W/(m K), which is left out of the shares of the heat above. In grains of 100 nm, whose walls scatter every phonon, it is 1.39 W/(m K), or 99% as much. That includes 0.95 W/(m K) of tunnelling, which was calculated again with the walls' scattering added to the modes' widths. Of the heat in those grains, tunnelling aside, half is carried below 536 cm⁻¹ and nine tenths below 840, and the lowest three branches carry 14%. With tunnelling, the conductivity within such a grain is 1.73 W/(m K) along a, 1.99 along b and 0.54 along c. Tunnelling isn't calculated again for the mean values without four-phonon scattering and with one isotope of each element, but is held at 0.95 W/(m K).", "By the fitted force constants, the lowest optical mode at Γ is 36 cm⁻¹, moving the atoms mostly along b, with 50% of its kinetic energy on Ag, 29% on O and 12% on B; and the lowest mode of the waves that double the cell, at q = (0, 0, 1/2), is 22 cm⁻¹, moving the atoms mostly along b, with 44% of its kinetic energy on Ag, 36% on O and 16% on B. Under 40 cm⁻¹ the fit can be off by tens of cm⁻¹, and can hide a weak instability. A mode can be low because its atoms are heavy, so these shares needn't show which atom is held most loosely.", "At 600 K its phonons are strongly damped. Heat then also shifts their frequencies, which is left out, and can change the value by a third or more. The widths and the four-phonon share may be too high, and the conductivity too low, since the crystal has stiff bonds, with phonons up to 1542 cm⁻¹, and where such bonds swing, as in a molecular ion, this method can overstate four-phonon scattering.", "In its harmonic spectrum, by frozen waves, a mode at Γ or on the zone's boundary is too soft, beside the calculation's noise, to be sure of its frequency or that it's real."]}, "run_times": {"this_property": ["Drawing of randomly displaced supercells: 6 s on 4 vCPUs (AMD EPYC).", "r²SCAN+rVV10 single point, 146 runs: from 5 s (72 atoms, 4 k-points) to 24 s (120 atoms, 2×2×2 k-mesh) on 16 vCPUs (AMD EPYC), summing to 27 min.", "r²SCAN DFPT permittivity and Born charges with their ground state (24 atoms, 36 k-points, further k-points of its own for the field's response): 16 s on 16 vCPUs (AMD EPYC).", "phono3py and FourPhonon, phonon Boltzmann transport with three-phonon scattering and randomly sampled four-phonon processes, after a fit of force constants to given forces (24 atoms, 210 three-phonon q-points): 21 min on 16 vCPUs (AMD EPYC).", "Together these used 13 vCPU-hours."]}}